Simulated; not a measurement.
{"formula": "Sr2Bi2O5", "space_group": "P2_1/m", "property": "point defect", "of": {"defect": "F on O's site", "site": ["O", "4f", 0.1865, 0.5106, 0.9276]}, "method": {"name": "HSE06 supercell at one k-point, with the atoms held where r²SCAN left them after a search in PBEsol, and corrected for its size", "program": "VASP 6.6.1, with our DFT code for the band gap and the permittivities, and pydefect 0.10.1 for the correction"}, "notes": ["Only the nearest neighbours are listed, so longer bonds may be left out."], "caution": "Some of these results are doubtful; see the notes after them.", "values": {"host_band_gap_eV": 3.21, "stable_charges": [1, 0, -1], "transition_levels": [{"charges": "+1/0", "above_valence_band_eV": 2.77, "below_conduction_band_eV": 0.45}, {"charges": "0/-1", "above_valence_band_eV": 2.89, "below_conduction_band_eV": 0.32}]}, "structure": {"cell": {"a": 7.433, "b": 6.186, "c": 7.666, "beta": 104.49}, "sites": [["Sr", "2e", 0.1058, 0.25, 0.1495], ["Sr", "2e", 0.1325, 0.25, 0.6579], ["Bi", "2e", 0.617, 0.25, 0.0364], ["Bi", "2e", 0.6333, 0.25, 0.5256], ["O", "2e", 0.5162, 0.25, 0.7518], ["O", "4f", 0.1719, 0.5106, 0.4091], ["O", "4f", 0.1865, 0.5106, 0.9276]], "relaxed_in": "r²SCAN", "starting_structure": "a calculated one from the Materials Project"}, "ground_state": {"method": "r²SCAN", "program": "our DFT code", "energy_above_hull_meV_per_atom": 0, "magnetic_order": "none"}, "notes_on_the_results": {"notes": ["Charges from +1 to −1 were calculated, in a supercell of 54 atoms whose images lie 9.7 Å apart. There, at one mean-value k-point, away from Γ, VASP relaxed 14 defect structures with PBEsol, and then, with r²SCAN, the best at each charge that the defect held. A relaxation stops, often at its first step in the second functional, once it is predicted to gain under 4 meV more in the first or 8 meV in the second, and that gain is counted. One that runs out of steps may have up to 50 meV left. The size correction (after Kumagai and Oba) uses a static permittivity of 8.6 to 10.5 by axis. Of three sites it is on the one that is lowest at a charge of +1, by 0.25 and 0.83 eV in PBEsol. Its other charges were started only there, and on another site its levels may differ.", "VASP then ran HSE06 on three of the defect's structures and on the perfect cell, with the atoms held. Those are the states that were stable in r²SCAN or might become so, and the hybrid hasn't tested any other charge. The valence-band top is the perfect cell's highest level, moved by r²SCAN's step from its k-point to the true top, and the gap of 3.2 eV is HSE06's by our DFT code. These values leave out spin–orbit coupling, which narrows the ground state's gap by 0.06 eV.", "As the Fermi level rises through the gap, the defect's charge goes from +1 to 0, then −1. (+1/0) lies 2.77 eV above the valence-band top and 0.45 eV below the conduction-band bottom. (0/−1) lies 2.89 eV above the valence-band top and 0.32 eV below the conduction-band bottom.", "Counting from the valence-band top, the study from r²SCAN's energies, in the same gap, has (+1/0) at 2.66 eV; (0/−1) at 2.80 eV.", "At a charge of +1, it has 1 Bi at 2.47 Å and 3 Sr at 2.49 to 2.59 Å, where O had 1 Bi at 2.05 Å and 3 Sr at 2.52 to 2.57 Å, and one O atom has moved 0.8 Å towards the defect's site. At a charge of 0, with one unpaired electron and 57% of the atoms' spin on one Bi, it has 3 Sr at 2.46 to 2.49 Å, 1 Bi at 2.56 Å and 2 O at 2.99 Å, where O had 1 Bi at 2.05 Å, 3 Sr at 2.52 to 2.57 Å and 1 O at 2.96 Å, and lies 0.3 Å off the site. At a charge of −1, it has 3 Sr at 2.42 Å and 1 Bi at 2.79 Å, where O had 1 Bi at 2.05 Å and 3 Sr at 2.52 to 2.57 Å, and lies 0.5 Å off the site.", "The charge 0 is stable by only 0.06 eV, which is within this method's error, so it may not be stable at all. In such a compound of Bi, HSE06's gap may be too wide as well as too narrow, and the levels' depths err with it.", "The remaining notes are on the crystal's structure and ground state.", "Without spin–orbit coupling, a wide gap in r²SCAN of an oxide of Bi is typically within about 10% of the measured edge of absorption."], "on_the_method": {"known_error": "Twenty donors' levels were 0.13 eV from measured ones on average, but the eight deeper than 0.1 eV were 0.3 off and the worst 1.2."}}, "run_times": {"this_property": ["Our DFT code, r²SCAN single point (18 atoms, 24 k-points): 19 s on 4 vCPUs (Intel Xeon Platinum 8259CL).", "Our DFT code, HSE06 single point with band energies (18 atoms, 24 k-points, bands at 3 k-points): 1.8 min on 16 vCPUs (AMD EPYC).", "Our DFT code, r²SCAN single point with band energies (18 atoms, 75 k-points, bands at 4 k-points): 19 s on 4 vCPUs (AMD EPYC).", "Our DFT code, r²SCAN DFPT Γ-point phonons, permittivity and Born charges with their ground state (18 atoms, 48 k-points, further k-points of its own for the field's response): 92 s on 16 vCPUs (AMD EPYC).", "pydefect, finite-size charge corrections, 16 runs: 2 to 3 s each on 4 vCPUs, summing to 38 s.", "Its runs, timed or not, include those on the perfect crystal, and the semilocal search for the defect's structures."]}}